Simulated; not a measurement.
{"formula": "K3CuF7", "space_group": "P4/mbm", "property": "relaxed structure and formation energy", "method": {"name": "r²SCAN", "program": "dft", "known_error": "On oxides and halides in our tests, it missed measured formation enthalpies by 0.07 eV per atom and volumes by 1% on average. Its competing phases and elements may have used any of our builds. Put on one zero, their energies agreed within 0.13 meV per atom in nine of ten, but about one magnetic run in fifty ended in another state."}, "notes": ["A learned potential took the relaxation's first steps, and DFT finished it. No distortion of lower symmetry was looked for, except any that an order of spins or orbitals brings, so the crystal may be unstable against one.", "The hull is built from a list of measured and predicted phases of these elements, in the same method. Most of those were relaxed by a learned potential and then loosely by DFT, which in a few left the potential's cell as it was.", "In our tests the cohesive energies of 22 transition metals missed by 0.4 eV per atom on average, and a compound carries its elements' errors in proportion.", "The states at the Fermi level are averaged over about 0.1 eV.", "A label such as K1 counts that element's sites, in the structure's order.", "The formation energy is relative to bcc K, fcc Cu and F₂ molecules.", "Our list of phases has no other structure of this formula, so none was compared.", "Without a U, r²SCAN can turn an insulating oxide or halide with moments into a metal.", "r²SCAN can give a metal moments that are too large, or that the real one lacks, and can choose the wrong order."], "caution": "Some of these results are doubtful; see the notes after them.", "structure": {"cell": {"a": 7.608, "c": 5.705}, "sites": [["K", "2a", 0, 0, 0], ["K", "4h", 0.1816, 0.6816, 0.5], ["Cu", "2d", 0, 0.5, 0], ["F", "2b", 0, 0, 0.5], ["F", "4g", 0.164, 0.664, 0], ["F", "8k", 0.3803, 0.8803, 0.2341]], "relaxed_in": "r²SCAN", "before_relaxation": {"source": "a calculated one from the Alexandria database", "space_group": "P4/mbm", "cell": {"a": 7.807, "c": 5.789}, "sites": [["K", "2a", 0, 0, 0], ["K", "4h", 0.182, 0.682, 0.5], ["Cu", "2d", 0, 0.5, 0], ["F", "2b", 0, 0, 0.5], ["F", "4g", 0.1649, 0.6649, 0], ["F", "8k", 0.3817, 0.8817, 0.2364]]}}, "values": {"formation_energy_eV_per_atom": -2.335, "energy_above_hull_meV_per_atom": 17, "cohesive_energy_eV_per_atom": 3.48, "band_gap_eV": 0.0, "states_at_fermi_level_per_eV_per_atom": 0.61, "unenhanced_sommerfeld_coefficient_mJ_per_K2_per_mol_of_atoms": 1.44, "density_g_per_cm3": 3.16, "volume_Å3_per_atom": 15.01, "magnetic_order": "ferrimagnetic", "kind_of_order_is_decided_in_this_method": false, "net_moment_μB_per_formula_unit": 0.09, "dimensions_of_bonding": 3, "is_polar": false, "nearest_neighbours_Å": {"Cu–F": 1.76, "K–F": 2.62}, "neighbours": {"K1": "14 F (4 at 2.84, 2 at 2.85 and 8 at 3.31 Å)", "K2": "10 F (2 at 2.62, 6 at 2.79 and 2 at 2.86 Å)", "Cu": "6 F (2 at 1.76 and 4 at 1.86 Å) [CuF₆ octahedron]", "F1": "6 K (4 at 2.79 and 2 at 2.85 Å)", "F2": "1 Cu at 1.76 Å and 4 K (2 at 2.84 and 2 at 2.86 Å)", "F3": "1 Cu at 1.86 Å and 5 K (1 at 2.62, 2 at 2.79 and 2 at 3.31 Å)"}, "shortest_distances_of_other_pairs_Å": {"K–Cu": 3.46, "K–K": 3.91}, "lowest_mixture_of_other_formulas": [{"formula": "K3CuF6", "space_group": "P2_1/c", "share_of_atoms": 0.455, "formation_energy_eV_per_atom": -2.57, "structure_is_from": "Alexandria"}, {"formula": "K2CuF6", "space_group": "I4/mmm", "share_of_atoms": 0.409, "formation_energy_eV_per_atom": -2.211, "structure_is_by_analogy": true}, {"formula": "KF2", "space_group": "I4/mmm", "share_of_atoms": 0.136, "formation_energy_eV_per_atom": -2.048, "structure_is_from": "our own calculations"}], "energy_above_that_mixture_meV_per_atom": 17}, "notes_on_the_results": {"notes": ["In a separate calculation of its elastic constants at 0 K, a strain lowered the structure's energy, so it came out mechanically unstable. These values are for it undistorted.", "The relaxed crystal is itself among the listed phases, one from Alexandria.", "The magnetic order is undecided, since the lowest states are too close to rank with confidence.", "Any gap is under 0.05 eV. Its Fermi level lies about 0.1 eV below a gap of about 0.7 eV, with 2 holes between them for every 22 atoms."]}, "run_times": {"relaxation_and_ground_state": ["The learned potential PET-MAD, first guess at the structure, which DFT may not use (22 atoms): 11 s on 4 vCPUs (AMD EPYC).", "r²SCAN single point, 6 runs (22 atoms): from 17 s (54 k-points, light settings) to 52 s (54 k-points, spin-polarised, light settings) on 4 vCPUs (Intel Xeon), summing to 4.0 min.", "r²SCAN single point, 6 runs (spin-polarised): from 14 s to 36 s (both of those: 44 atoms, 36 k-points, light settings) on 16 vCPUs, summing to 2.3 min.", "r²SCAN relaxation (22 atoms, 175 k-points, spin-polarised, 5 steps): 14 s on 16 vCPUs (AMD EPYC).", "r²SCAN single point with band energies, 2 runs (22 atoms, 300 k-points, spin-polarised): 43 s (bands at 114 k-points) and 50 s (bands at 26 k-points) on 16 vCPUs.", "Together these used 82 vCPU-minutes."]}}